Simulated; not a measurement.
{"material": "amorphous Ge₅Te₈₈Se₇", "nominal_atomic_percent": {"Ge": 5.0, "Se": 7.0, "Te": 88.0}, "how_its_cells_were_made": "A learned potential (a NEP) cooled 6 melts of about 100 atoms (starting temperature 1200 K) at 0.7 K/ps, under 0.3 GPa, and another, PET-MAD, annealed them. VASP, in r²SCAN+rVV10 without spin, then relaxed each glass's atoms and volume at 0 K. The melts were cooled under a load, which was chosen to bring six trial glasses near their measured densities. So fast a quench leaves more disorder than a real glass has, and the composition may really crystallise or unmix.", "cell": "Number 2 of 6. One cell's values scatter about the glass's.", "atoms_in_the_cell": {"Ge": 5, "Se": 7, "Te": 88}, "structure": {"method": "A learned potential's quench, last relaxed in r²SCAN+rVV10 by our DFT code.", "cubic_cell_side_angstrom": 15.286, "positions_angstrom": {"Ge": [[13.28, 14.91, 8.63], [0.19, 5.95, 7.4], [10.42, 0.81, 7.15], [3.57, 4.74, 6.69], [2.06, 7.54, 4.79]], "Se": [[0.97, 8.17, 6.83], [2.65, 9.53, 3.57], [11.09, 14.09, 8.23], [1.3, 4.18, 6.19], [4.2, 6.77, 5.53], [11.65, 1.2, 5.12], [0.65, 6.26, 3.39]], "Te": [[0.07, 8.48, 1.91], [9.39, 14.29, 2.66], [10.0, 12.11, 4.93], [8.75, 6.48, 5.6], [4.39, 2.3, 9.81], [12.12, 11.2, 2.81], [13.0, 5.68, 10.84], [13.06, 5.82, 6.46], [3.62, 1.11, 1.68], [5.43, 13.02, 12.04], [6.25, 0.59, 1.89], [10.16, 4.09, 5.19], [5.46, 14.6, 9.75], [4.89, 0.63, 5.76], [3.04, 4.01, 13.4], [2.72, 1.19, 13.35], [13.96, 2.35, 5.49], [6.69, 6.02, 11.8], [13.71, 4.28, 13.24], [7.7, 3.32, 12.53], [8.6, 15.01, 13.28], [3.83, 5.1, 9.26], [3.24, 13.24, 0.68], [6.4, 12.97, 3.27], [10.08, 9.76, 6.46], [13.02, 11.4, 13.54], [1.67, 0.09, 7.49], [14.53, 2.0, 2.77], [0.44, 5.64, 10.01], [8.54, 2.97, 3.23], [7.59, 12.83, 6.38], [6.35, 10.08, 15.13], [9.78, 8.77, 2.85], [12.04, 7.5, 8.46], [4.08, 12.1, 6.14], [0.54, 12.31, 9.56], [12.62, 3.47, 1.46], [7.77, 10.09, 9.83], [11.31, 0.51, 12.5], [1.89, 4.71, 0.47], [8.23, 0.32, 5.82], [13.93, 9.88, 4.44], [8.09, 0.26, 10.03], [5.59, 8.93, 11.39], [6.58, 10.0, 3.33], [6.07, 13.08, 0.45], [5.91, 7.09, 15.13], [11.27, 11.75, 11.2], [3.98, 8.65, 9.13], [8.2, 12.47, 11.82], [12.88, 13.97, 2.82], [1.87, 1.49, 10.74], [12.72, 11.15, 6.84], [5.07, 6.96, 2.5], [3.56, 7.67, 13.58], [7.08, 9.7, 6.04], [9.01, 5.19, 0.95], [10.54, 2.72, 8.96], [13.46, 2.21, 8.64], [9.36, 9.35, 0.18], [1.62, 11.37, 5.05], [15.05, 0.28, 14.51], [8.77, 6.3, 10.04], [14.17, 1.7, 12.18], [1.12, 8.86, 11.46], [10.04, 6.49, 13.94], [10.56, 3.9, 12.9], [11.5, 6.53, 2.69], [13.96, 13.91, 10.94], [12.27, 14.79, 15.03], [13.9, 9.68, 8.91], [0.3, 13.54, 1.83], [1.85, 11.46, 11.98], [7.55, 2.79, 8.97], [7.17, 5.81, 7.75], [10.11, 9.19, 11.01], [13.09, 7.4, 0.56], [5.41, 3.33, 5.44], [2.33, 0.57, 4.78], [3.46, 11.41, 8.73], [3.97, 4.24, 2.19], [6.72, 3.84, 15.15], [15.27, 11.25, 0.35], [14.77, 13.89, 6.71], [10.48, 1.63, 1.43], [3.46, 10.51, 14.73], [13.94, 8.87, 13.06], [9.26, 13.04, 0.2]]}}, "density": {"method": "The volume that VASP's r²SCAN+rVV10 gave after the learned potential's quench.", "known_error": "It was about 4% under the measured density in 32 chalcogenide glasses and films.", "g_per_cm3": 5.65}, "thermal_conductivity": {"method": "Calculated by the harmonic theory of Allen and Feldman, in r²SCAN+rVV10 without spin, by our plane-wave PAW DFT code. That relaxed the cell's atoms again at its volume, to 0.003 eV/Å, and found its force constants by perturbation theory, at 300 eV and Γ. They were interpolated to 4×4×4 wavevectors. The long-ranged forces of the Born charges are left out in this cell, where the filled and empty levels at that k-point, which may be a defect's, lie within 0.5 eV, and the levels there are smeared by 0.05 eV. A mode's diffusivity sums its couplings to the others by the heat flux, and we gave that sum's delta function a Gaussian's standard deviation of 0.26 meV, which is four spacings of the lower half of the modes. The modes have Bose–Einstein statistics, and the structure is frozen at every temperature. Anharmonicity, the long free paths of sound waves, any electrons' heat and a film's interfaces are left out.", "known_error": "It usually reads low, and it failed its check on changes. For about 35 chalcogenide glasses and films at room temperature, it gave a median of about 0.75 of the measured value, and 0.6 to 1.15 for eight in ten. Most bulk selenides read about 0.7, as did Ge₂Sb₂Te₅, the best-measured film, while one laboratory's films and two Te-rich glasses mostly read high. It followed the changes among bulk Ge–Ga–Se glasses, but among like tellurides it did worse than assuming none. Other temperatures are unchecked, and many such glasses soften or crystallise below 600 K.", "cautions": ["Some of these results are doubtful; see the notes after them."], "at_300_k_w_per_m_k": 0.148, "along_x_y_and_z_at_300_k_w_per_m_k": [0.161, 0.153, 0.129], "by_temperature_w_per_m_k": {"100 K": 0.141, "150 K": 0.145, "200 K": 0.147, "250 K": 0.147, "300 K": 0.148, "400 K": 0.148, "500 K": 0.148, "600 K": 0.149}, "notes_on_the_results": {"cautions": ["In this cell, some interpolated modes away from Γ are imaginary, and are left out."]}}, "run_times": ["r²SCAN+rVV10 relaxation, perturbation theory and Allen–Feldman sums in our DFT code (100 atoms): 3,263 s on 16 vCPUs (AMD EPYC)."]}